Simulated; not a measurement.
{"formula": "Ca6VO8", "space_group": "I4/mmm", "property": "surface energy and band edges", "of": {"face": "(1 1 0)", "terminations": ["O, with Ca4O2 at 0.33 Å beneath it as cut", "Ca2VO4, with O at 2.02 Å beneath it as cut"]}, "method": {"name": "r²SCAN+U (U = 1 eV on V) on a slab", "program": "dft"}, "notes": ["The cut breaks 13.6 Ca–O (2.35 to 2.38 Å) and 2.3 V–O (2.02 Å) bonds per nm², for the two new faces together.", "The slab's two sides differ, so its energy and stress are their means, and any pair of numbers is in the order of the terminations.", "In the slab's middle, the orbitals that have a U started from the crystal's own filling. Near its faces they went on from a thinner slab's, which had started from that too. The free atoms were slightly shaken. The outer ions' other fillings weren't searched, and one may lie lower.", "The slab is bare and stoichiometric. A learned potential (PET-OMat) chose its cut and starting positions, from which r²SCAN+U relaxed it, with its middle held.", "The remaining notes are on the crystal's structure and ground state.", "r²SCAN+U can choose the wrong magnetic order, or give one to a crystal that really has none.", "A U can give moments to a compound with one d electron that really has none, as it does the metal SrVO₃, and VO₂, whose ions really pair.", "With a U, an order of the d orbitals can distort a crystal far more than it really does."], "caution": "Some of these results are doubtful; see the notes after them.", "structure": {"cell": {"a": 6.633, "c": 9.419}, "sites": [["Ca", "4c", 0, 0.5, 0], ["Ca", "8f", 0.25, 0.25, 0.25], ["V", "2a", 0, 0, 0], ["O", "4d", 0, 0.5, 0.25], ["O", "4e", 0, 0, 0.2148], ["O", "8h", 0.2104, 0.2104, 0]], "relaxed_in": "r²SCAN+U (U = 1 eV on V)", "starting_structure": "a calculated one from the Alexandria database", "slab": {"atoms": 75, "thickness_A": 23.5, "surface_cell": {"a": 6.63, "b": 6.64, "gamma": 90.0}}}, "values": {"mean_surface_energy_J_per_m2": null, "ionisation_energy_eV": null, "electron_affinity_eV": null}, "ground_state": {"method": "r²SCAN+U", "program": "dft", "energy_above_hull_meV_per_atom": 28, "magnetic_order": "ferromagnetic", "kind_of_order_is_decided_in_this_method": false}, "notes_on_the_results": {"notes": ["The slab, or the cell that it's set against, may not have kept the crystal's state of spins and orbitals. So its figures are unreliable, and none is given as a value.", "The remaining notes are on the crystal's structure and ground state.", "The crystal's structure is within 0.1 Å of space group Fm-3m.", "The crystal's relaxation began in space group Fm-3m with 15 atoms in the primitive cell, and didn't keep that symmetry.", "The magnetic order is undecided, since the lowest states are too close to rank with confidence.", "The gap depends on the order: in r²SCAN+U and on the same k-points, another state, with opposed spins and no net moment, has a gap that is 0.16 eV wider."], "on_the_method": {"known_error": "None applies, since it gives no value."}}, "run_times": {"this_property": ["The learned potential PET-OMat, first guess at the structure, which DFT may not use (15 atoms): 9 s on 4 vCPUs (AMD EPYC).", "The learned potential PET-OMat, screening and relaxations of candidate slabs, 2 runs (at most 96 atoms): 61 s (1 face) and 2.9 min (7 faces) on 16 vCPUs (AMD EPYC).", "r²SCAN+U single point, 9 runs (spin-polarised): from 28 s (15 atoms, 144 k-points) to 9.3 min (120 atoms, 6 k-points, cell with vacuum) on 16 vCPUs (AMD EPYC), summing to 32 min.", "r²SCAN+U single point, 2 runs (15 atoms, spin-polarised): 32 s (96 k-points) and 34 s (72 k-points) on 4 vCPUs (AMD EPYC).", "r²SCAN+U relaxation in a fixed cell, 7 runs (spin-polarised): from 34 s (15 atoms, 72 k-points, 5 steps) to 10 min (120 atoms, 4 k-points, cell with vacuum, 12 steps) on 16 vCPUs (AMD EPYC), summing to 25 min.", "r²SCAN+U single point with band energies, 2 runs (spin-polarised, cell with vacuum): 5.2 min (75 atoms, 25 k-points, bands at 20 k-points) and 11 min (120 atoms, 9 k-points, bands at 14 k-points) on 16 vCPUs (AMD EPYC).", "r²SCAN+U single point with band energies (15 atoms, 48 k-points, bands at 1 k-point, spin-polarised): 14 s on 4 vCPUs (AMD EPYC).", "HSE06 single point with band energies (15 atoms, 48 k-points, bands at 1 k-point, spin-polarised): 70 s on 16 vCPUs (AMD EPYC).", "Together these used 21 vCPU-hours.", "These runs were for 3 cuts of its faces together."]}}